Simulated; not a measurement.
{"material": "amorphous Y₀.₈Ti₀.₂O₁.₁₆N₀.₂₉ on GaN", "family": "amorphous insulators on GaN and silicon carbide", "design": {"channel": "GaN", "host": "Y", "guest": "Ti", "share": 0.2, "nitrogen": 0.2}, "what": "one periodic stack of amorphous Y₀.₈Ti₀.₂O₁.₁₆N₀.₂₉ and GaN(0001), with two interfaces", "formula": "Ga120Ti9Y35H18N135O57", "method": "Quenched from the melt with the learned potential PET-MAD, and partly relaxed in r²SCAN with the channel's inner planes held. The barriers use this stack's line-up, HSE06 edges for the channel, and dielectric-dependent PBE0 edges for the vibrating glass. The channel is two mirrored halves, whose backs are capped with hydrogen and face each other across a gap.", "check_against_measurements": {"summary": "Barriers for holes were compared with 18 photoemission values from three groups, mostly of simple oxides on GaN. A change of insulator within one group's values was 0.63 eV off, against 1.03 eV for predicting no change, but among the metal oxides alone it was hardly better than predicting no change. Barriers for electrons failed the same check (1.6 eV off, no better than no change), and oxynitrides, the interface's own dipole and the other properties are unchecked.", "properties": {"barrier for holes": {"bar": "missed, with an error in a change of 0.63 eV, where 0.5 was allowed and predicting no change gives 1.03", "least_change_taken_as_resolved": "0.65 eV"}}, "failed": {"barrier for electrons": "an error in a change of 1.63 eV, against a bar of 0.50 and 1.60 for predicting no change"}}, "known_limit": "Against 12 measured cases on GaN and SiC, ten of this method's conduction edges were within about 0.8 eV, as often high as low. MgO's was about 3 eV too low, and that of an oxide of Al and Ti 1.5 eV too high. So a change in the barrier for electrons between insulators was no better than predicting none.", "caveats": ["By our own rule, a cell is partly crystallised if its cations' strongest Bragg peak is over half a perfect crystal's. Glassy ones have 0.15 to 0.4 of it, and some lie between.", "The hybrid's gaps of these glasses can miss those of real films by about 2 eV either way. Silica's is 9.9 eV against a measured 8.9 (Afanas'ev and Stesmans, 2000), and MgO's barriers on GaN are 2.3 eV for holes and 0.1 for electrons, against a measured 1.2 and 2.8 (Supardan and colleagues, 2019)."], "quench_ps": 13.8, "partly_crystallised": false, "strongest_bragg_peak_of_the_cations": 0.456, "barriers_ev": {"electrons": 0.866, "holes": 0.371}, "r2scan_gap_at_one_k_point_ev": 1.85, "largest_force_left_ev_angstrom": 0.251, "structure_from_learned_potential": {"lattice_angstrom": [[9.567, 5.524, 0.0], [-9.567, 5.524, 0.0], [0.0, 0.0, 46.932]], "sites_fractional": [["Ga", 0.9993, 0.5107, 0.5963], ["Ga", 0.1671, 0.8359, 0.6017], ["Ga", 0.0005, 0.0003, 0.5911], ["Ga", 0.1457, 0.3275, 0.5971], ["Ga", 0.3357, 0.672, 0.6], ["Ga", 0.3295, 0.1764, 0.6028], ["Ga", 0.4968, 0.5012, 0.5981], ["Ga", 0.6623, 0.8348, 0.5949], ["Ga", 0.502, 0.006, 0.5978], ["Ga", 0.6695, 0.3357, 0.5996], ["Ga", 0.8298, 0.6723, 0.5972], ["Ga", 0.8521, 0.175, 0.5951], ["N", 0.1706, 0.6744, 0.5846], ["N", 0.3321, 0.0084, 0.5863], ["N", 0.1644, 0.1707, 0.5842], ["N", 0.3244, 0.4955, 0.5867], ["N", 0.4973, 0.8372, 0.5834], ["N", 0.4999, 0.3346, 0.5857], ["N", 0.6614, 0.6671, 0.583], ["N", 0.8337, 0.0007, 0.5832], ["N", 0.6766, 0.1703, 0.5853], ["N", 0.8295, 0.5061, 0.5843], ["N", 0.0016, 0.8345, 0.5839], ["N", 0.9991, 0.3468, 0.5806], ["Ga", 0.168, 0.6683, 0.5431], ["Ga", 0.3323, 0.0011, 0.5441], ["Ga", 0.1693, 0.1689, 0.542], ["Ga", 0.3323, 0.5001, 0.5434], ["Ga", 0.4983, 0.8336, 0.5422], ["Ga", 0.4998, 0.3329, 0.5436], ["Ga", 0.6659, 0.6658, 0.5419], ["Ga", 0.8322, 0.9999, 0.5409], ["Ga", 0.6675, 0.1674, 0.5429], ["Ga", 0.8323, 0.5, 0.5426], ["Ga", 0.001, 0.8316, 0.5419], ["Ga", 0.0004, 0.3355, 0.5405], ["N", 0.0, 0.5, 0.5289], ["N", 0.1667, 0.8333, 0.5289], ["N", 0.0, 0.0, 0.5289], ["N", 0.1667, 0.3333, 0.5289], ["N", 0.3333, 0.6667, 0.5289], ["N", 0.3333, 0.1667, 0.5289], ["N", 0.5, 0.5, 0.5289], ["N", 0.6667, 0.8333, 0.5289], ["N", 0.5, 0.0, 0.5289], ["N", 0.6667, 0.3333, 0.5289], ["N", 0.8333, 0.6667, 0.5289], ["N", 0.8333, 0.1667, 0.5289], ["Ga", 0.0, 0.5, 0.4872], ["Ga", 0.1667, 0.8333, 0.4872], ["Ga", 0.0, 0.0, 0.4872], ["Ga", 0.1667, 0.3333, 0.4872], ["Ga", 0.3333, 0.6667, 0.4872], ["Ga", 0.3333, 0.1667, 0.4872], ["Ga", 0.5, 0.5, 0.4872], ["Ga", 0.6667, 0.8333, 0.4872], ["Ga", 0.5, 0.0, 0.4872], ["Ga", 0.6667, 0.3333, 0.4872], ["Ga", 0.8333, 0.6667, 0.4872], ["Ga", 0.8333, 0.1667, 0.4872], ["N", 0.1667, 0.6667, 0.4735], ["N", 0.3333, 1.0, 0.4735], ["N", 0.1667, 0.1667, 0.4735], ["N", 0.3333, 0.5, 0.4735], ["N", 0.5, 0.8333, 0.4735], ["N", 0.5, 0.3333, 0.4735], ["N", 0.6667, 0.6667, 0.4735], ["N", 0.8333, 1.0, 0.4735], ["N", 0.6667, 0.1667, 0.4735], ["N", 0.8333, 0.5, 0.4735], ["N", 0.0, 0.8333, 0.4735], ["N", 1.0, 0.3333, 0.4735], ["Ga", 0.1667, 0.6667, 0.4318], ["Ga", 0.3333, 1.0, 0.4318], ["Ga", 0.1667, 0.1667, 0.4318], ["Ga", 0.3333, 0.5, 0.4318], ["Ga", 0.5, 0.8333, 0.4318], ["Ga", 0.5, 0.3333, 0.4318], ["Ga", 0.6667, 0.6667, 0.4318], ["Ga", 0.8333, 1.0, 0.4318], ["Ga", 0.6667, 0.1667, 0.4318], ["Ga", 0.8333, 0.5, 0.4318], ["Ga", 0.0, 0.8333, 0.4318], ["Ga", 1.0, 0.3333, 0.4318], ["N", 0.0, 0.5, 0.4182], ["N", 0.1667, 0.8333, 0.4182], ["N", 0.0, 0.0, 0.4182], ["N", 0.1667, 0.3333, 0.4182], ["N", 0.3333, 0.6667, 0.4182], ["N", 0.3333, 0.1667, 0.4182], ["N", 0.5, 0.5, 0.4182], ["N", 0.6667, 0.8333, 0.4182], ["N", 0.5, 0.0, 0.4182], ["N", 0.6667, 0.3333, 0.4182], ["N", 0.8333, 0.6667, 0.4182], ["N", 0.8333, 0.1667, 0.4182], ["Ga", 0.0, 0.5, 0.3765], ["Ga", 0.1667, 0.8333, 0.3765], ["Ga", 0.0, 0.0, 0.3765], ["Ga", 0.1667, 0.3333, 0.3765], ["Ga", 0.3333, 0.6667, 0.3765], ["Ga", 0.3333, 0.1667, 0.3765], ["Ga", 0.5, 0.5, 0.3765], ["Ga", 0.6667, 0.8333, 0.3765], ["Ga", 0.5, 0.0, 0.3765], ["Ga", 0.6667, 0.3333, 0.3765], ["Ga", 0.8333, 0.6667, 0.3765], ["Ga", 0.8333, 0.1667, 0.3765], ["N", 0.1667, 0.6667, 0.3628], ["N", 0.3333, 1.0, 0.3628], ["N", 0.1667, 0.1667, 0.3628], ["N", 0.3333, 0.5, 0.3628], ["N", 0.5, 0.8333, 0.3628], ["N", 0.5, 0.3333, 0.3628], ["N", 0.6667, 0.6667, 0.3628], ["N", 0.8333, 1.0, 0.3628], ["N", 0.6667, 0.1667, 0.3628], ["N", 0.8333, 0.5, 0.3628], ["N", 0.0, 0.8333, 0.3628], ["N", 1.0, 0.3333, 0.3628], ["H", 0.3333, 1.0, 0.3411], ["H", 0.1667, 0.1667, 0.3411], ["H", 0.3333, 0.5, 0.3411], ["H", 0.5, 0.8333, 0.3411], ["H", 0.6667, 0.6667, 0.3411], ["H", 0.6667, 0.1667, 0.3411], ["H", 0.8333, 0.5, 0.3411], ["H", 0.0, 0.8333, 0.3411], ["H", 1.0, 0.3333, 0.3411], ["Ga", 0.9974, 0.4976, 0.0002], ["Ga", 0.1685, 0.8366, 0.0004], ["Ga", 0.9982, 0.0009, 0.0001], ["Ga", 0.1679, 0.3326, 0.9969], ["Ga", 0.3417, 0.6632, 0.0003], ["Ga", 0.3343, 0.1611, 0.9982], ["Ga", 0.5022, 0.4952, 0.9996], ["Ga", 0.6681, 0.8291, 0.0015], ["Ga", 0.5028, 0.9932, 0.9992], ["Ga", 0.6674, 0.3293, 0.9992], ["Ga", 0.8367, 0.6714, 0.0005], ["Ga", 0.8322, 0.1644, 0.0035], ["N", 0.1684, 0.6647, 0.0114], ["N", 0.3373, 0.9987, 0.0133], ["N", 0.1696, 0.1673, 0.0122], ["N", 0.3337, 0.494, 0.0134], ["N", 0.5017, 0.8298, 0.0146], ["N", 0.5, 0.3275, 0.0129], ["N", 0.6665, 0.6614, 0.0144], ["N", 0.8329, 0.9979, 0.015], ["N", 0.665, 0.1643, 0.0142], ["N", 0.8332, 0.4987, 0.013], ["N", 0.0034, 0.8368, 0.0142], ["N", 0.0032, 0.3349, 0.0135], ["Ga", 0.1672, 0.6666, 0.0547], ["Ga", 0.3344, 0.0006, 0.0549], ["Ga", 0.1677, 0.1673, 0.0544], ["Ga", 0.3333, 0.4986, 0.0549], ["Ga", 0.5003, 0.8333, 0.0556], ["Ga", 0.4998, 0.3323, 0.0547], ["Ga", 0.6663, 0.6655, 0.0555], ["Ga", 0.8335, 0.9992, 0.0561], ["Ga", 0.6656, 0.1664, 0.0555], ["Ga", 0.8329, 0.4996, 0.055], ["Ga", 0.0005, 0.8341, 0.0555], ["Ga", 0.0018, 0.3342, 0.0553], ["N", 0.0, 0.5, 0.069], ["N", 0.1667, 0.8333, 0.069], ["N", 0.0, 0.0, 0.069], ["N", 0.1667, 0.3333, 0.069], ["N", 0.3333, 0.6667, 0.069], ["N", 0.3333, 0.1667, 0.069], ["N", 0.5, 0.5, 0.069], ["N", 0.6667, 0.8333, 0.069], ["N", 0.5, 0.0, 0.069], ["N", 0.6667, 0.3333, 0.069], ["N", 0.8333, 0.6667, 0.069], ["N", 0.8333, 0.1667, 0.069], ["Ga", 0.0, 0.5, 0.1107], ["Ga", 0.1667, 0.8333, 0.1107], ["Ga", 0.0, 0.0, 0.1107], ["Ga", 0.1667, 0.3333, 0.1107], ["Ga", 0.3333, 0.6667, 0.1107], ["Ga", 0.3333, 0.1667, 0.1107], ["Ga", 0.5, 0.5, 0.1107], ["Ga", 0.6667, 0.8333, 0.1107], ["Ga", 0.5, 0.0, 0.1107], ["Ga", 0.6667, 0.3333, 0.1107], ["Ga", 0.8333, 0.6667, 0.1107], ["Ga", 0.8333, 0.1667, 0.1107], ["N", 0.1667, 0.6667, 0.1243], ["N", 0.3333, 1.0, 0.1243], ["N", 0.1667, 0.1667, 0.1243], ["N", 0.3333, 0.5, 0.1243], ["N", 0.5, 0.8333, 0.1243], ["N", 0.5, 0.3333, 0.1243], ["N", 0.6667, 0.6667, 0.1243], ["N", 0.8333, 1.0, 0.1243], ["N", 0.6667, 0.1667, 0.1243], ["N", 0.8333, 0.5, 0.1243], ["N", 0.0, 0.8333, 0.1243], ["N", 1.0, 0.3333, 0.1243], ["Ga", 0.1667, 0.6667, 0.166], ["Ga", 0.3333, 1.0, 0.166], ["Ga", 0.1667, 0.1667, 0.166], ["Ga", 0.3333, 0.5, 0.166], ["Ga", 0.5, 0.8333, 0.166], ["Ga", 0.5, 0.3333, 0.166], ["Ga", 0.6667, 0.6667, 0.166], ["Ga", 0.8333, 1.0, 0.166], ["Ga", 0.6667, 0.1667, 0.166], ["Ga", 0.8333, 0.5, 0.166], ["Ga", 0.0, 0.8333, 0.166], ["Ga", 1.0, 0.3333, 0.166], ["N", 0.0, 0.5, 0.1797], ["N", 0.1667, 0.8333, 0.1797], ["N", 0.0, 0.0, 0.1797], ["N", 0.1667, 0.3333, 0.1797], ["N", 0.3333, 0.6667, 0.1797], ["N", 0.3333, 0.1667, 0.1797], ["N", 0.5, 0.5, 0.1797], ["N", 0.6667, 0.8333, 0.1797], ["N", 0.5, 0.0, 0.1797], ["N", 0.6667, 0.3333, 0.1797], ["N", 0.8333, 0.6667, 0.1797], ["N", 0.8333, 0.1667, 0.1797], ["Ga", 0.0, 0.5, 0.2214], ["Ga", 0.1667, 0.8333, 0.2214], ["Ga", 0.0, 0.0, 0.2214], ["Ga", 0.1667, 0.3333, 0.2214], ["Ga", 0.3333, 0.6667, 0.2214], ["Ga", 0.3333, 0.1667, 0.2214], ["Ga", 0.5, 0.5, 0.2214], ["Ga", 0.6667, 0.8333, 0.2214], ["Ga", 0.5, 0.0, 0.2214], ["Ga", 0.6667, 0.3333, 0.2214], ["Ga", 0.8333, 0.6667, 0.2214], ["Ga", 0.8333, 0.1667, 0.2214], ["N", 0.1667, 0.6667, 0.235], ["N", 0.3333, 1.0, 0.235], ["N", 0.1667, 0.1667, 0.235], ["N", 0.3333, 0.5, 0.235], ["N", 0.5, 0.8333, 0.235], ["N", 0.5, 0.3333, 0.235], ["N", 0.6667, 0.6667, 0.235], ["N", 0.8333, 1.0, 0.235], ["N", 0.6667, 0.1667, 0.235], ["N", 0.8333, 0.5, 0.235], ["N", 0.0, 0.8333, 0.235], ["N", 1.0, 0.3333, 0.235], ["H", 0.3333, 1.0, 0.2567], ["H", 0.1667, 0.1667, 0.2567], ["H", 0.3333, 0.5, 0.2567], ["H", 0.5, 0.8333, 0.2567], ["H", 0.6667, 0.6667, 0.2567], ["H", 0.6667, 0.1667, 0.2567], ["H", 0.8333, 0.5, 0.2567], ["H", 0.0, 0.8333, 0.2567], ["H", 1.0, 0.3333, 0.2567], ["Y", 0.9111, 0.3741, 0.8552], ["O", 0.4133, 0.4921, 0.8965], ["O", 0.933, 0.9651, 0.9037], ["O", 0.5231, 0.5272, 0.6378], ["Ti", 0.834, 0.5537, 0.7066], ["Y", 0.6224, 0.0155, 0.8331], ["N", 0.1524, 0.3345, 0.9556], ["Y", 0.6825, 0.3791, 0.7751], ["Y", 0.5893, 0.6683, 0.816], ["N", 0.3126, 0.2015, 0.6427], ["O", 0.0022, 0.7035, 0.9087], ["N", 0.8636, 0.9975, 0.7546], ["O", 0.024, 0.6537, 0.6987], ["Y", 0.1678, 0.6363, 0.6628], ["Ti", 0.1299, 0.7255, 0.8792], ["O", 0.9897, 0.4886, 0.9562], ["O", 0.2085, 0.9615, 0.7343], ["O", 0.4525, 0.3444, 0.8513], ["O", 0.6799, 0.3269, 0.6386], ["Y", 0.7989, 0.9956, 0.9357], ["O", 0.9223, 0.2291, 0.9103], ["O", 0.3565, 0.6604, 0.9609], ["N", 0.3765, 0.084, 0.8145], ["N", 0.2776, 0.7099, 0.8977], ["Y", 0.2869, 0.5072, 0.7737], ["N", 0.8595, 0.1751, 0.8307], ["N", 0.643, 0.1183, 0.7897], ["Ti", 0.6621, 0.691, 0.6543], ["O", 0.5064, 0.0139, 0.6369], ["Ti", 0.8572, 0.2518, 0.793], ["Y", 0.9115, 0.9856, 0.8163], ["O", 0.6813, 0.6062, 0.9076], ["O", 0.2017, 0.5842, 0.7397], ["O", 0.0614, 0.6148, 0.8459], ["O", 0.8119, 0.3104, 0.7509], ["N", 0.679, 0.8886, 0.8083], ["Y", 0.0045, 0.8714, 0.7538], ["O", 0.1027, 0.3862, 0.8679], ["O", 0.3031, 0.3223, 0.7664], ["O", 0.8493, 0.4037, 0.8093], ["O", 0.7186, 0.5684, 0.6811], ["O", 0.1012, 0.0629, 0.7838], ["Y", 0.7965, 0.5251, 0.9357], ["Y", 0.5357, 0.8756, 0.6663], ["Ti", 0.5736, 0.4432, 0.8804], ["O", 0.9859, 0.0079, 0.961], ["O", 0.0704, 0.3953, 0.6801], ["Ti", 0.4584, 0.0581, 0.7808], ["O", 0.464, 0.1712, 0.6942], ["O", 0.7562, 0.4792, 0.8675], ["O", 0.9921, 0.4992, 0.6349], ["O", 0.6657, 0.5308, 0.8007], ["O", 0.3334, 0.1472, 0.9572], ["O", 0.4992, 0.4837, 0.9602], ["Y", 0.9821, 0.8087, 0.6688], ["O", 0.1199, 0.1258, 0.8409], ["Y", 0.1061, 0.9614, 0.9342], ["Y", 0.3093, 0.5532, 0.8641], ["Y", 0.6354, 0.1717, 0.7186], ["N", 0.5086, 0.046, 0.8854], ["Y", 0.5294, 0.664, 0.9347], ["O", 0.6121, 0.8565, 0.9074], ["O", 0.5195, 0.9888, 0.9606], ["Y", 0.2047, 0.8487, 0.8164], ["O", 0.8279, 0.7217, 0.6352], ["O", 0.3466, 0.8561, 0.7825], ["O", 0.4947, 0.2103, 0.755], ["O", 0.43, 0.4055, 0.7034], ["N", 0.0375, 0.3141, 0.7746], ["Y", 0.1362, 0.2313, 0.6676], ["Y", 0.8585, 0.3041, 0.6573], ["O", 0.9925, 0.2241, 0.6284], ["Y", 0.5865, 0.6001, 0.7223], ["Ti", 0.0469, 0.1641, 0.758], ["Y", 0.8523, 0.9802, 0.7043], ["O", 0.841, 0.1734, 0.9641], ["O", 0.5107, 0.9674, 0.7373], ["Y", 0.8601, 0.6129, 0.8234], ["O", 0.178, 0.8458, 0.9607], ["N", 0.6361, 0.7638, 0.6887], ["Y", 0.0176, 0.3942, 0.7259], ["O", 0.678, 0.8209, 0.9628], ["O", 0.8872, 0.7924, 0.7143], ["Y", 0.6325, 0.9036, 0.7649], ["N", 0.8132, 0.7727, 0.8396], ["O", 0.7342, 0.5277, 0.7394], ["N", 0.1844, 0.8914, 0.864], ["N", 0.1516, 0.8249, 0.6416], ["Y", 0.5219, 0.1425, 0.9356], ["O", 0.8091, 0.3807, 0.6973], ["O", 0.8586, 0.6859, 0.9622], ["Y", 0.3381, 0.0137, 0.6596], ["Y", 0.2901, 0.2395, 0.8107], ["Y", 0.0575, 0.1734, 0.8804], ["Y", 0.5239, 0.3552, 0.6646], ["Y", 0.3247, 0.2078, 0.7286], ["O", 0.3386, 0.8353, 0.6869], ["Y", 0.3585, 0.1166, 0.8683], ["O", 0.3543, 0.6872, 0.6388], ["O", 0.9964, 0.0101, 0.6695], ["O", 0.5179, 0.3064, 0.9056], ["Y", 0.2872, 0.8137, 0.7322], ["Y", 0.1925, 0.6786, 0.9426], ["O", 0.7343, 0.0893, 0.6871], ["Ti", 0.4675, 0.8628, 0.8887], ["O", 0.659, 0.8347, 0.6339], ["O", 0.0131, 0.7618, 0.792], ["N", 0.0914, 0.1945, 0.7188], ["O", 0.4738, 0.7911, 0.8531], ["Ti", 0.9859, 0.3167, 0.9448], ["O", 0.3518, 0.5128, 0.8189], ["O", 0.2205, 0.1464, 0.9026], ["Y", 0.8557, 0.7662, 0.8841], ["O", 0.6728, 0.3277, 0.9593], ["O", 0.5176, 0.6651, 0.7626], ["Y", 0.3333, 0.3246, 0.9334]]}, "structure_after_r2scan": {"lattice_angstrom": [[9.567, 5.524, 0.0], [-9.567, 5.524, 0.0], [0.0, 0.0, 46.932]], "sites_fractional": [["Ga", 0.0016, 0.5093, 0.5966], ["Ga", 0.1673, 0.8333, 0.6025], ["Ga", 0.0018, 0.9997, 0.5923], ["Ga", 0.1487, 0.3257, 0.5971], ["Ga", 0.3361, 0.6686, 0.5996], ["Ga", 0.3328, 0.1747, 0.6037], ["Ga", 0.4991, 0.4993, 0.5987], ["Ga", 0.662, 0.8336, 0.5952], ["Ga", 0.5031, 0.0024, 0.5989], ["Ga", 0.6724, 0.3344, 0.5999], ["Ga", 0.8324, 0.673, 0.597], ["Ga", 0.8514, 0.1714, 0.5942], ["N", 0.1715, 0.6728, 0.5845], ["N", 0.3341, 0.0063, 0.5869], ["N", 0.1671, 0.1688, 0.5844], ["N", 0.3272, 0.4933, 0.5863], ["N", 0.4976, 0.8353, 0.5833], ["N", 0.5025, 0.3332, 0.586], ["N", 0.6628, 0.6666, 0.5833], ["N", 0.8344, 0.9981, 0.5831], ["N", 0.6764, 0.1678, 0.5853], ["N", 0.8319, 0.5058, 0.5845], ["N", 0.0038, 0.8348, 0.5839], ["N", 0.0002, 0.3441, 0.5809], ["Ga", 0.1682, 0.6685, 0.5433], ["Ga", 0.3325, 0.0008, 0.5446], ["Ga", 0.1694, 0.1684, 0.5423], ["Ga", 0.3328, 0.4997, 0.5435], ["Ga", 0.4983, 0.8336, 0.5424], ["Ga", 0.5, 0.3326, 0.5439], ["Ga", 0.6658, 0.6656, 0.5422], ["Ga", 0.8325, 0.9992, 0.5411], ["Ga", 0.6669, 0.1668, 0.5431], ["Ga", 0.8326, 0.5001, 0.5429], ["Ga", 0.0015, 0.832, 0.5422], ["Ga", 0.0008, 0.3357, 0.5406], ["N", 0.0, 0.5, 0.5289], ["N", 0.1667, 0.8333, 0.5289], ["N", 0.0, 0.0, 0.5289], ["N", 0.1667, 0.3333, 0.5289], ["N", 0.3333, 0.6667, 0.5289], ["N", 0.3333, 0.1667, 0.5289], ["N", 0.5, 0.5, 0.5289], ["N", 0.6667, 0.8333, 0.5289], ["N", 0.5, 0.0, 0.5289], ["N", 0.6667, 0.3333, 0.5289], ["N", 0.8333, 0.6667, 0.5289], ["N", 0.8333, 0.1667, 0.5289], ["Ga", 0.0, 0.5, 0.4872], ["Ga", 0.1667, 0.8333, 0.4872], ["Ga", 0.0, 0.0, 0.4872], ["Ga", 0.1667, 0.3333, 0.4872], ["Ga", 0.3333, 0.6667, 0.4872], ["Ga", 0.3333, 0.1667, 0.4872], ["Ga", 0.5, 0.5, 0.4872], ["Ga", 0.6667, 0.8333, 0.4872], ["Ga", 0.5, 0.0, 0.4872], ["Ga", 0.6667, 0.3333, 0.4872], ["Ga", 0.8333, 0.6667, 0.4872], ["Ga", 0.8333, 0.1667, 0.4872], ["N", 0.1667, 0.6667, 0.4735], ["N", 0.3333, 1.0, 0.4735], ["N", 0.1667, 0.1667, 0.4735], ["N", 0.3333, 0.5, 0.4735], ["N", 0.5, 0.8333, 0.4735], ["N", 0.5, 0.3333, 0.4735], ["N", 0.6667, 0.6667, 0.4735], ["N", 0.8333, 1.0, 0.4735], ["N", 0.6667, 0.1667, 0.4735], ["N", 0.8333, 0.5, 0.4735], ["N", 0.0, 0.8333, 0.4735], ["N", 1.0, 0.3333, 0.4735], ["Ga", 0.1667, 0.6667, 0.4318], ["Ga", 0.3333, 1.0, 0.4318], ["Ga", 0.1667, 0.1667, 0.4318], ["Ga", 0.3333, 0.5, 0.4318], ["Ga", 0.5, 0.8333, 0.4318], ["Ga", 0.5, 0.3333, 0.4318], ["Ga", 0.6667, 0.6667, 0.4318], ["Ga", 0.8333, 1.0, 0.4318], ["Ga", 0.6667, 0.1667, 0.4318], ["Ga", 0.8333, 0.5, 0.4318], ["Ga", 0.0, 0.8333, 0.4318], ["Ga", 1.0, 0.3333, 0.4318], ["N", 0.0, 0.5, 0.4182], ["N", 0.1667, 0.8333, 0.4182], ["N", 0.0, 0.0, 0.4182], ["N", 0.1667, 0.3333, 0.4182], ["N", 0.3333, 0.6667, 0.4182], ["N", 0.3333, 0.1667, 0.4182], ["N", 0.5, 0.5, 0.4182], ["N", 0.6667, 0.8333, 0.4182], ["N", 0.5, 0.0, 0.4182], ["N", 0.6667, 0.3333, 0.4182], ["N", 0.8333, 0.6667, 0.4182], ["N", 0.8333, 0.1667, 0.4182], ["Ga", 0.0, 0.5, 0.3765], ["Ga", 0.1667, 0.8333, 0.3765], ["Ga", 0.0, 0.0, 0.3765], ["Ga", 0.1667, 0.3333, 0.3765], ["Ga", 0.3333, 0.6667, 0.3765], ["Ga", 0.3333, 0.1667, 0.3765], ["Ga", 0.5, 0.5, 0.3765], ["Ga", 0.6667, 0.8333, 0.3765], ["Ga", 0.5, 0.0, 0.3765], ["Ga", 0.6667, 0.3333, 0.3765], ["Ga", 0.8333, 0.6667, 0.3765], ["Ga", 0.8333, 0.1667, 0.3765], ["N", 0.1667, 0.6667, 0.3628], ["N", 0.3333, 1.0, 0.3628], ["N", 0.1667, 0.1667, 0.3628], ["N", 0.3333, 0.5, 0.3628], ["N", 0.5, 0.8333, 0.3628], ["N", 0.5, 0.3333, 0.3628], ["N", 0.6667, 0.6667, 0.3628], ["N", 0.8333, 1.0, 0.3628], ["N", 0.6667, 0.1667, 0.3628], ["N", 0.8333, 0.5, 0.3628], ["N", 0.0, 0.8333, 0.3628], ["N", 1.0, 0.3333, 0.3628], ["H", 0.3333, 1.0, 0.3411], ["H", 0.1667, 0.1667, 0.3411], ["H", 0.3333, 0.5, 0.3411], ["H", 0.5, 0.8333, 0.3411], ["H", 0.6667, 0.6667, 0.3411], ["H", 0.6667, 0.1667, 0.3411], ["H", 0.8333, 0.5, 0.3411], ["H", 0.0, 0.8333, 0.3411], ["H", 1.0, 0.3333, 0.3411], ["Ga", 0.9939, 0.4912, 0.001], ["Ga", 0.1684, 0.8408, 0.001], ["Ga", 0.9934, 0.9994, 0.0009], ["Ga", 0.167, 0.3302, 0.9971], ["Ga", 0.3289, 0.6639, 0.0009], ["Ga", 0.3338, 0.1648, 0.9984], ["Ga", 0.5018, 0.5008, 0.9989], ["Ga", 0.6646, 0.8271, 0.9996], ["Ga", 0.5028, 0.9941, 0.9988], ["Ga", 0.6667, 0.331, 0.0], ["Ga", 0.8424, 0.6695, 0.9997], ["Ga", 0.8301, 0.1626, 0.0028], ["N", 0.1603, 0.6657, 0.013], ["N", 0.3389, 0.0023, 0.0133], ["N", 0.1671, 0.1649, 0.0126], ["N", 0.3328, 0.497, 0.0127], ["N", 0.4984, 0.8277, 0.0139], ["N", 0.4984, 0.3324, 0.0127], ["N", 0.6701, 0.6634, 0.0131], ["N", 0.8269, 0.9947, 0.0148], ["N", 0.6647, 0.1649, 0.0141], ["N", 0.8323, 0.4969, 0.014], ["N", 0.0019, 0.8374, 0.0145], ["N", 0.0019, 0.3299, 0.0141], ["Ga", 0.1656, 0.6667, 0.0551], ["Ga", 0.3348, 0.0011, 0.0549], ["Ga", 0.1672, 0.1669, 0.0545], ["Ga", 0.3332, 0.4989, 0.0546], ["Ga", 0.5004, 0.8332, 0.0551], ["Ga", 0.4995, 0.3332, 0.0546], ["Ga", 0.6671, 0.6661, 0.0548], ["Ga", 0.8322, 0.9987, 0.0558], ["Ga", 0.6658, 0.1664, 0.0554], ["Ga", 0.8329, 0.4996, 0.0553], ["Ga", 1.0, 0.8338, 0.0556], ["Ga", 0.0012, 0.3332, 0.0554], ["N", 0.0, 0.5, 0.069], ["N", 0.1667, 0.8333, 0.069], ["N", 0.0, 0.0, 0.069], ["N", 0.1667, 0.3333, 0.069], ["N", 0.3333, 0.6667, 0.069], ["N", 0.3333, 0.1667, 0.069], ["N", 0.5, 0.5, 0.069], ["N", 0.6667, 0.8333, 0.069], ["N", 0.5, 0.0, 0.069], ["N", 0.6667, 0.3333, 0.069], ["N", 0.8333, 0.6667, 0.069], ["N", 0.8333, 0.1667, 0.069], ["Ga", 0.0, 0.5, 0.1107], ["Ga", 0.1667, 0.8333, 0.1107], ["Ga", 0.0, 0.0, 0.1107], ["Ga", 0.1667, 0.3333, 0.1107], ["Ga", 0.3333, 0.6667, 0.1107], ["Ga", 0.3333, 0.1667, 0.1107], ["Ga", 0.5, 0.5, 0.1107], ["Ga", 0.6667, 0.8333, 0.1107], ["Ga", 0.5, 0.0, 0.1107], ["Ga", 0.6667, 0.3333, 0.1107], ["Ga", 0.8333, 0.6667, 0.1107], ["Ga", 0.8333, 0.1667, 0.1107], ["N", 0.1667, 0.6667, 0.1243], ["N", 0.3333, 1.0, 0.1243], ["N", 0.1667, 0.1667, 0.1243], ["N", 0.3333, 0.5, 0.1243], ["N", 0.5, 0.8333, 0.1243], ["N", 0.5, 0.3333, 0.1243], ["N", 0.6667, 0.6667, 0.1243], ["N", 0.8333, 1.0, 0.1243], ["N", 0.6667, 0.1667, 0.1243], ["N", 0.8333, 0.5, 0.1243], ["N", 0.0, 0.8333, 0.1243], ["N", 1.0, 0.3333, 0.1243], ["Ga", 0.1667, 0.6667, 0.166], ["Ga", 0.3333, 1.0, 0.166], ["Ga", 0.1667, 0.1667, 0.166], ["Ga", 0.3333, 0.5, 0.166], ["Ga", 0.5, 0.8333, 0.166], ["Ga", 0.5, 0.3333, 0.166], ["Ga", 0.6667, 0.6667, 0.166], ["Ga", 0.8333, 1.0, 0.166], ["Ga", 0.6667, 0.1667, 0.166], ["Ga", 0.8333, 0.5, 0.166], ["Ga", 0.0, 0.8333, 0.166], ["Ga", 1.0, 0.3333, 0.166], ["N", 0.0, 0.5, 0.1797], ["N", 0.1667, 0.8333, 0.1797], ["N", 0.0, 0.0, 0.1797], ["N", 0.1667, 0.3333, 0.1797], ["N", 0.3333, 0.6667, 0.1797], ["N", 0.3333, 0.1667, 0.1797], ["N", 0.5, 0.5, 0.1797], ["N", 0.6667, 0.8333, 0.1797], ["N", 0.5, 0.0, 0.1797], ["N", 0.6667, 0.3333, 0.1797], ["N", 0.8333, 0.6667, 0.1797], ["N", 0.8333, 0.1667, 0.1797], ["Ga", 0.0, 0.5, 0.2214], ["Ga", 0.1667, 0.8333, 0.2214], ["Ga", 0.0, 0.0, 0.2214], ["Ga", 0.1667, 0.3333, 0.2214], ["Ga", 0.3333, 0.6667, 0.2214], ["Ga", 0.3333, 0.1667, 0.2214], ["Ga", 0.5, 0.5, 0.2214], ["Ga", 0.6667, 0.8333, 0.2214], ["Ga", 0.5, 0.0, 0.2214], ["Ga", 0.6667, 0.3333, 0.2214], ["Ga", 0.8333, 0.6667, 0.2214], ["Ga", 0.8333, 0.1667, 0.2214], ["N", 0.1667, 0.6667, 0.235], ["N", 0.3333, 1.0, 0.235], ["N", 0.1667, 0.1667, 0.235], ["N", 0.3333, 0.5, 0.235], ["N", 0.5, 0.8333, 0.235], ["N", 0.5, 0.3333, 0.235], ["N", 0.6667, 0.6667, 0.235], ["N", 0.8333, 1.0, 0.235], ["N", 0.6667, 0.1667, 0.235], ["N", 0.8333, 0.5, 0.235], ["N", 0.0, 0.8333, 0.235], ["N", 1.0, 0.3333, 0.235], ["H", 0.3333, 1.0, 0.2567], ["H", 0.1667, 0.1667, 0.2567], ["H", 0.3333, 0.5, 0.2567], ["H", 0.5, 0.8333, 0.2567], ["H", 0.6667, 0.6667, 0.2567], ["H", 0.6667, 0.1667, 0.2567], ["H", 0.8333, 0.5, 0.2567], ["H", 0.0, 0.8333, 0.2567], ["H", 1.0, 0.3333, 0.2567], ["Y", 0.9385, 0.3668, 0.8496], ["O", 0.394, 0.5198, 0.9017], ["O", 0.9357, 0.9566, 0.903], ["O", 0.5337, 0.5211, 0.6381], ["Ti", 0.8511, 0.5317, 0.7065], ["Y", 0.6459, 0.0169, 0.8342], ["N", 0.1541, 0.3192, 0.9562], ["Y", 0.7147, 0.3627, 0.7757], ["Y", 0.6213, 0.6502, 0.8135], ["N", 0.3204, 0.1974, 0.6441], ["O", 0.9943, 0.6667, 0.9049], ["N", 0.8771, 0.0584, 0.7653], ["O", 0.0369, 0.6578, 0.7013], ["Y", 0.1771, 0.6303, 0.663], ["Ti", 0.1353, 0.7085, 0.879], ["O", 0.9891, 0.4643, 0.9604], ["O", 0.2418, 0.9593, 0.7323], ["O", 0.4693, 0.3363, 0.8503], ["O", 0.6899, 0.324, 0.6385], ["Y", 0.7913, 0.9864, 0.9336], ["O", 0.9294, 0.2195, 0.9098], ["O", 0.3069, 0.659, 0.9623], ["N", 0.3835, 0.0703, 0.8156], ["N", 0.2809, 0.7185, 0.9026], ["Y", 0.3173, 0.5053, 0.7731], ["N", 0.883, 0.1583, 0.8305], ["N", 0.6546, 0.1121, 0.7907], ["Ti", 0.6685, 0.6953, 0.6529], ["O", 0.5085, 0.0048, 0.6379], ["Ti", 0.8855, 0.2247, 0.7875], ["Y", 0.9271, 0.9813, 0.815], ["O", 0.6927, 0.5964, 0.892], ["O", 0.2349, 0.5815, 0.7378], ["O", 0.1084, 0.6053, 0.8445], ["O", 0.838, 0.2935, 0.7493], ["N", 0.6794, 0.8695, 0.8124], ["Y", 0.051, 0.8597, 0.7556], ["O", 0.1263, 0.3795, 0.8669], ["O", 0.3181, 0.3084, 0.767], ["O", 0.8857, 0.3947, 0.8051], ["O", 0.7536, 0.5751, 0.6816], ["O", 0.1114, 0.0438, 0.7823], ["Y", 0.7031, 0.5239, 0.9385], ["Y", 0.5585, 0.8878, 0.6708], ["Ti", 0.6207, 0.423, 0.8746], ["O", 0.967, 0.9933, 0.962], ["O", 0.0853, 0.3897, 0.6792], ["Ti", 0.4712, 0.0596, 0.7829], ["O", 0.4857, 0.1661, 0.6937], ["O", 0.7822, 0.4373, 0.8602], ["O", 0.0, 0.4947, 0.635], ["O", 0.7064, 0.523, 0.7985], ["O", 0.3321, 0.1607, 0.9575], ["O", 0.5093, 0.5093, 0.9581], ["Y", 0.9791, 0.7952, 0.6701], ["O", 0.1439, 0.1208, 0.8409], ["Y", 0.1167, 0.9912, 0.9366], ["Y", 0.318, 0.5603, 0.8627], ["Y", 0.656, 0.1617, 0.7185], ["N", 0.4825, 0.0561, 0.89], ["Y", 0.4699, 0.6881, 0.9344], ["O", 0.5966, 0.8686, 0.9042], ["O", 0.5227, 0.9924, 0.9604], ["Y", 0.2548, 0.8241, 0.8197], ["O", 0.8366, 0.7307, 0.6344], ["O", 0.3949, 0.864, 0.7787], ["O", 0.5176, 0.2, 0.7542], ["O", 0.4719, 0.4107, 0.7064], ["N", 0.0794, 0.3274, 0.7747], ["Y", 0.1377, 0.2187, 0.6671], ["Y", 0.8701, 0.2955, 0.6563], ["O", 0.9997, 0.2161, 0.628], ["Y", 0.6362, 0.6157, 0.724], ["Ti", 0.0793, 0.1708, 0.7596], ["Y", 0.8676, 0.9858, 0.7087], ["O", 0.8396, 0.1623, 0.9634], ["O", 0.5556, 0.9373, 0.7263], ["Y", 0.9069, 0.6109, 0.8193], ["O", 0.1758, 0.8626, 0.9613], ["N", 0.6585, 0.7633, 0.6878], ["Y", 0.0465, 0.3871, 0.7257], ["O", 0.6589, 0.8112, 0.9604], ["O", 0.8799, 0.8054, 0.7252], ["Y", 0.6346, 0.8999, 0.7692], ["N", 0.8511, 0.7659, 0.8344], ["O", 0.7604, 0.5119, 0.7393], ["N", 0.1661, 0.8685, 0.8628], ["N", 0.1495, 0.819, 0.6424], ["Y", 0.5147, 0.1461, 0.9364], ["O", 0.8258, 0.3635, 0.6966], ["O", 0.8762, 0.6672, 0.9617], ["Y", 0.3414, 0.005, 0.661], ["Y", 0.3122, 0.2397, 0.812], ["Y", 0.0532, 0.1652, 0.8782], ["Y", 0.5398, 0.3552, 0.6656], ["Y", 0.3547, 0.2092, 0.7285], ["O", 0.3446, 0.8258, 0.6854], ["Y", 0.3308, 0.0989, 0.8673], ["O", 0.3515, 0.6702, 0.638], ["O", 0.9991, 0.9987, 0.6729], ["O", 0.5485, 0.3351, 0.9084], ["Y", 0.3212, 0.8083, 0.731], ["Y", 0.1307, 0.6698, 0.9432], ["O", 0.7606, 0.092, 0.6849], ["Ti", 0.4478, 0.8775, 0.8878], ["O", 0.6567, 0.8356, 0.6341], ["O", 0.0753, 0.7427, 0.7895], ["N", 0.1022, 0.1899, 0.7195], ["O", 0.4249, 0.8164, 0.8492], ["Ti", 0.989, 0.3054, 0.9449], ["O", 0.3813, 0.5142, 0.8186], ["O", 0.225, 0.1568, 0.9018], ["Y", 0.8942, 0.7726, 0.8795], ["O", 0.6619, 0.3342, 0.9607], ["O", 0.5509, 0.6615, 0.7638], ["Y", 0.3394, 0.343, 0.9302]]}, "definitions": "The barrier for holes is the channel's valence edge less the insulator's, and that for electrons is the insulator's conduction edge less the channel's. By our own rule, the glass's valence edge passes over one filled level for every 20 anions, which in oxides usually puts it 0.2 to 0.7 eV under the highest, and with nitrogen can put it further. Its conduction edge passes over up to as many empty levels that are spread over fewer than ten atoms.", "run_times": ["r²SCAN and HSE06 on the channel's crystal (4 atoms): 11 s on 16 vCPUs (Intel Xeon).", "melt, quench and vibrations of the glass with PET-MAD, 6 runs (98 atoms): 692 to 1,966 s each on 4 vCPUs (AMD EPYC, Intel Xeon).", "r²SCAN relaxation of the glass in the DFT code, 6 runs (98 atoms): 188 to 644 s each on 16 vCPUs (Intel Xeon).", "levels of the glass in the DFT code, once with HSE06 and twice with dielectric-dependent PBE0, 6 runs (98 atoms): 347 to 699 s each on 16 vCPUs (Intel Xeon).", "melt and quench of the insulator on the channel with PET-MAD, 10 runs (284 atoms): 998 to 2,232 s each on 16 vCPUs (AMD EPYC).", "r²SCAN relaxation of the stack in the DFT code, 10 runs (374 atoms): 447 to 1,255 s each on 16 vCPUs (Intel Xeon)."]}